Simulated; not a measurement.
{"formula": "SrPtF6", "space_group": "R-3m", "property": "dielectric response", "method": {"name": "r²SCAN perturbation theory, at 0 K", "program": "dft"}, "notes": ["The indices and the reflectance, at normal incidence, hold well below the gap and above the vibrations, and the polarisability is by Clausius and Mossotti's relation. A single permittivity is a mean over directions, and the single index and the reflectance follow from the mean electronic permittivity. The principal indices are listed lowest first, and the birefringence is their spread.", "Tensors have x along a and y in the plane of a and b, and a Born tensor is that of the atom at its site's listed position, with a row for each direction of the field.", "The listed frequencies are harmonic, at Γ and transverse, with each degenerate set given once, and a negative one is imaginary. Stability away from Γ wasn't calculated.", "The values leave out spin–orbit coupling.", "The remaining notes are on the crystal's structure and ground state.", "In our tests on compounds of Rh, Ir, Pd, Pt or Au with oxygen or a halogen, the gap in r²SCAN was typically 30 to 50% narrower than HSE06's, which may itself be too wide.", "With spin–orbit coupling a gap in r²SCAN is usually too narrow, so it needn't be nearer the real one than the gap without."], "caution": "Some of these results are doubtful; see the notes after them.", "values": {"static_permittivity": null, "electronic_permittivity": 2.71, "ionic_permittivity": null, "refractive_index": 1.65, "principal_refractive_indices": [1.611, 1.611, 1.715], "birefringence": 0.104, "reflectance_below_the_gap": 0.06, "electronic_polarisability_Å3_per_formula_unit": 9.22, "static_permittivity_tensor": null, "electronic_permittivity_tensor": [[2.59, 0, 0], [0, 2.59, 0], [0, 0, 2.94]], "born_charges_e": [{"site": "Sr", "mean": 2.73, "tensor": [[2.68, 0, 0], [0, 2.68, 0], [0, 0, 2.83]]}, {"site": "Pt", "mean": 3.06, "tensor": [[2.81, 0, 0], [0, 2.81, 0], [0, 0, 3.56]]}, {"site": "F", "mean": -0.96, "tensor": [[-1.15, 0.41, -0.49], [0.41, -0.68, 0.28], [-0.53, 0.3, -1.06]]}], "infrared_active_frequencies_cm-1": [89, 125, 232, 288, 306, 555, 558], "permittivity_that_each_adds": null, "other_optical_frequencies_cm-1": [-66, 142, 236, 242, 280, 601, 621], "highest_polar_longitudinal_frequency_cm-1": 623}, "structure": {"cell": {"a": 7.232, "c": 7.043}, "sites": [["Sr", "3a", 0, 0, 0], ["Pt", "3b", 0, 0, 0.5], ["F", "18h", 0.119, 0.881, 0.6764]], "relaxed_in": "r²SCAN", "starting_structure": "a calculated one from the Alexandria database"}, "ground_state": {"method": "r²SCAN", "program": "dft", "energy_above_hull_meV_per_atom": 9, "magnetic_order": "none"}, "notes_on_the_results": {"notes": ["The static permittivity is too unsure to count as a result. A vibration at Γ is imaginary, at 66i cm⁻¹, so in r²SCAN the crystal would distort, unless zero-point motion or heat holds it. The ions' response holds only at a minimum. Moving the atoms along the vibration at 66i cm⁻¹ would lower the space group to R-3. As calculated, the static permittivity would be 9.40 in the plane of a and b and 7.82 along c, with a mean of 8.87.", "The lowest optical vibration's kinetic energy is 100% F, and the highest one's 100% F.", "The structure's symmetry forbids piezoelectricity.", "The remaining notes are on the crystal's structure and ground state.", "The crystal lies 9 meV per atom above another structure of this formula, one from our own calculations in space group R-3."], "on_the_method": {"known_error": "In our tests against measurements, in r²SCAN, electronic permittivities under 5, in transition metals' compounds, were typically 10% off (4 crystals)."}}, "run_times": {"this_property": ["r²SCAN DFPT Γ-point phonons, permittivity and Born charges with their ground state (8 atoms, 100 k-points, further k-points of its own for the field's response): 15 s on 16 vCPUs (AMD EPYC)."]}}